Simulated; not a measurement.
{"series": "F adatoms on faces of Fe", "what_changes": "the face", "about": "These values are gathered from the members' own records, and the series may have further members that aren't given here. A pair of members is compared in the methods that have both. The methods disagree on it if two put it in opposite orders, each by more than any stated margin, and it's otherwise too close to tell if one is within that margin. Signs are counted likewise. A percentage is null where the mean size is within the margin. Agreement between methods doesn't show that they're right.", "quantities": [{"quantity": "adsorption energy, in eV", "methods_and_checks": ["Plane-wave PAW in the DFT code. Sites and paths were searched on a learned potential that was corrected to each member's first method, and were converged in every semilocal one, while any hybrid's values are single points. An adsorption energy is from the clean slab and the free atom, and is negative where the atom binds. Against 26 measured adsorption energies of metal atoms, nearly all on metals, r²SCAN+rVV10's median error is 26% (0.53 eV; always guessing the measured median gives 15%), and it binds too strongly in 21. That misses our mark of 10%."], "members": [{"member": "Fe(100)", "note": "Its own record lists a doubt.", "RPBE": -4.677, "r²SCAN+rVV10": -5.106}, {"member": "Fe(110)", "note": "Its own record lists a doubt.", "RPBE": -4.411, "r²SCAN+rVV10": -5.187}], "agreement": {"margin": 0.02, "r²SCAN+rVV10 against RPBE": {"on_each_member's_sign": {"agree": 2, "disagree": 0}, "on_each_pair's_order": {"agree": 0, "disagree": 1}, "mean_difference": -0.603, "mean_absolute_difference_as_percent_of_the_mean_size": 13.3, "mean_absolute_difference_in_changes_between_members_as_percent_of_their_mean_size": 130.5}}}]}